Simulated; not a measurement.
{"formula": "Mg2PtSi2", "space_group": "C2/m", "property": "Bader charges", "method": {"name": "r²SCAN, with Bader's analysis of the density", "program": "our DFT code", "known_error": "In our tests on over 100 crystals, our DFT code's and VASP's mean charges of an element differed by 0.01 e in the median, and by about 0.3 e at most, in perchlorates, where our DFT code's match a calculation with all the electrons."}, "notes": ["Sites are numbered by element in the order of the structure's list, and are given only where an element's atoms differ by 0.05 e or more.", "A Bader charge is not an oxidation state: in a salt it's usually smaller, and in an alloy it also counts how the atoms share the space.", "Our own script averages the atoms' charges, and gives any maximum of the density on a bond between two like atoms of a non-metal or metalloid to those atoms.", "Electrons between the atoms, as in an electride, count as an atom's unless the density has a maximum there.", "The values leave out spin–orbit coupling."], "values": {"mean_charges_e": {"Mg": 1.62, "Pt": -2.35, "Si": -0.45}, "charges_of_unlike_sites_e": {"Si1": 0.33, "Si2": -1.22}, "mean_basin_volumes_Å3": {"Mg": 6.2, "Pt": 29.2, "Si": 22.0}}, "structure": {"cell": {"a": 9.516, "b": 4.115, "c": 9.715, "beta": 115.96}, "sites": [["Mg", "4i", 0.0037, 0, 0.3197], ["Mg", "4i", 0.1923, 0, 0.1101], ["Pt", "4i", 0.2757, 0, 0.6602], ["Si", "4i", 0.3605, 0, 0.4468], ["Si", "4i", 0.4782, 0, 0.1105]], "relaxed_in": "r²SCAN", "starting_structure": "a calculated one from the Open Quantum Materials Database"}, "ground_state": {"method": "r²SCAN", "program": "our DFT code", "energy_above_hull_meV_per_atom": 9, "magnetic_order": "none"}, "run_times": {"this_property": ["Our DFT code, r²SCAN single point with Bader charges (10 atoms, 540 k-points): 9 s on 16 vCPUs (AMD EPYC)."]}}